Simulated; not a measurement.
{"material": "amorphous In₂Si₂O₇ on monolayer WSe₂", "family": "amorphous insulators on monolayer channels", "design": {"channel": "WSe2", "host": "Si", "guest": "In", "share": 0.5, "nitrogen": 0}, "what": "one periodic stack of amorphous In₂Si₂O₇ and monolayer WSe₂, with two interfaces", "formula": "In26W12H8O95Se24Si26", "method": "A stack is periodic, with one perfect trigonal prismatic sheet of 12 formula units between the two faces of a film of the insulator. The film was melted and quenched alone by the learned potential PET-MAD, with every mass set to 25 u, and four hydrogens on each face, which extra anions balance (two H₂O in an oxide). Restraints kept it within 21 Å, the anions apart, and each hydrogen on an anion near its face. That potential, with D3's dispersion, laid the sheet on the film and set the stack's height. Then r²SCAN+rVV10 relaxed its atoms for up to about eight steps at Γ, and r²SCAN at one other k-point lined up the sheet and the film's middle by the potentials at their atoms. The insulator's edges are medians over 6 cells of the glass alone, which PET-MAD quenched and r²SCAN relaxed. They are from PBE0 with 1/ε∞ of exact exchange, in one snapshot of PET-MAD's zero-point and 300 K vibrations. The sheet is cut from the 2H crystal, as r²SCAN+rVV10 relaxes that. Its edges are the free sheet's in HSE06, each moved as spin–orbit coupling moves r²SCAN's. The code is our DFT code, but for the crystal, the spin–orbit shifts and the glass's ε∞, which are VASP's.", "check_against_measurements": {"summary": "This method failed its check, against 20 barriers for holes by photoemission on MoS₂ and WS₂ of one or more layers. A change of insulator was 1.31 eV off (root mean square), where 0.5 was allowed and predicting no change gives 1.28. The values were 1.0 eV off, and the worst, one each of TiO₂ and ZnO, 2.5 eV. Three changes of channel on silica were 0.95 eV off, against 0.57. Six conduction edges by internal photoemission were from 0.4 eV too low to 1.4 eV too high. These figures are from before hydrogen was tethered to the anions in the melt. The channel's gap, which the barrier for electrons subtracts, is unchecked, as are the density, the permittivity and the bonds.", "properties": {}}, "caveats": ["The barriers rest on the dipoles of the film's faces, which the potential and the assumed amount of hydrogen set, and the standard errors leave that out. The potential feels no long-range field, and nothing keeps a film unpolarised. So a stack's barriers are for the film's middle, between faces whose own can differ by 2 eV. An insulator that is grown on a sheet may meet it quite differently, and its screening of the sheet's gap isn't included.", "A stack has a gap if r²SCAN gives it over 0.3 eV at its one k-point. The others are averaged in, and the mean is unsound if they are the majority.", "By our own rule, a cell is partly crystallised if its cations' strongest Bragg peak is over half a perfect crystal's. Glassy ones have 0.15 to 0.4 of it, and some lie between.", "The hybrid's gaps of these glasses can miss those of real films by about 2 eV either way. Silica's is 9.9 eV against a measured 8.9 (Afanas'ev and Stesmans, 2000).", "The quick quench leaves defects in some films, such as molecules of water, or silicon with under four anions."], "against_photoemission": "This very pair wasn't compared. In the check's SiO₂ on multilayer WSe₂, the insulator's conduction edge over the channel's valence edge is 0.41 eV below one group's measured value. This design may miss by another amount.", "this_stack": {"electron_barrier_ev": -0.745, "hole_barrier_ev": 4.179, "r2scan_gap_at_one_k_point_ev": 1.045}, "mean_of_all_stacks": {"electron_barrier_ev": -0.42, "hole_barrier_ev": 3.853, "percent_with_a_gap": 93.75}, "partly_crystallised": false, "strongest_bragg_peak_of_the_cations": 0.143, "closest_pair_across_without_hydrogen": {"atoms": "Se–O", "angstrom": 3.08}, "hydrogens_on_no_anion": 0, "oxygens_with_two_or_more_hydrogens": 0, "silicons_with_under_four_anions": 0, "quench_ps": 15.0, "structure_from_learned_potential": {"lattice_angstrom": [[11.424, 0.0, 0.0], [-5.712, 9.894, 0.0], [0.0, 0.0, 27.624]], "sites_fractional": [["W", 0.1549, 0.6733, 0.0602], ["Se", 0.8208, 0.3406, 0.0001], ["Se", 0.8204, 0.3396, 0.1201], ["W", 0.321, 0.0062, 0.0595], ["Se", 0.9884, 0.6738, 0.0006], ["Se", 0.9872, 0.6741, 0.1203], ["W", 0.1544, 0.1733, 0.059], ["Se", 0.8214, 0.8397, 0.9988], ["Se", 0.8179, 0.839, 0.1183], ["W", 0.3201, 0.5057, 0.0592], ["Se", 0.9874, 0.1738, 0.9988], ["Se", 0.9854, 0.1717, 0.1181], ["W", 0.4874, 0.8399, 0.0593], ["Se", 0.1538, 0.507, 0.9994], ["Se", 0.1546, 0.5059, 0.1199], ["W", 0.4873, 0.3398, 0.0594], ["Se", 0.1545, 0.0061, 0.9991], ["Se", 0.1544, 0.0075, 0.1194], ["W", 0.6539, 0.6723, 0.0587], ["Se", 0.3212, 0.3396, 0.9989], ["Se", 0.3202, 0.3392, 0.1194], ["W", 0.8189, 0.0055, 0.0585], ["Se", 0.4872, 0.6725, 0.9991], ["Se", 0.4875, 0.6724, 0.1192], ["W", 0.6539, 0.1727, 0.0595], ["Se", 0.3202, 0.8394, 0.9994], ["Se", 0.3218, 0.8406, 0.12], ["W", 0.8207, 0.5067, 0.0602], ["Se", 0.488, 0.173, 0.9993], ["Se", 0.4873, 0.1733, 0.1197], ["W", 0.9873, 0.8405, 0.0596], ["Se", 0.6553, 0.5054, 0.9992], ["Se", 0.6532, 0.5066, 0.1197], ["W", 0.9875, 0.3407, 0.0595], ["Se", 0.6531, 0.0069, 0.9986], ["Se", 0.6537, 0.0058, 0.1195], ["O", 0.3831, 0.0184, 0.5439], ["O", 0.6071, 0.7798, 0.7993], ["In", 0.1676, 0.8758, 0.8126], ["O", 0.5265, 0.9337, 0.3831], ["O", 0.108, 0.3931, 0.7052], ["O", 0.1379, 0.2427, 0.5439], ["O", 0.4651, 0.7277, 0.8817], ["O", 0.4214, 0.4289, 0.7293], ["Si", 0.1954, 0.8221, 0.3029], ["O", 0.2747, 0.5023, 0.304], ["O", 0.7783, 0.904, 0.4532], ["In", 0.4822, 0.1027, 0.3167], ["In", 0.284, 0.6158, 0.4618], ["O", 0.5957, 0.813, 0.3179], ["O", 0.5209, 0.2326, 0.4857], ["Si", 0.6891, 0.7872, 0.7505], ["O", 0.3805, 0.2584, 0.5551], ["Si", 0.1109, 0.7409, 0.6982], ["O", 0.8894, 0.9557, 0.5484], ["O", 0.1505, 0.4118, 0.4645], ["O", 0.4574, 0.4828, 0.8257], ["O", 0.3123, 0.6178, 0.3846], ["O", 0.4233, 0.3738, 0.2361], ["O", 0.4418, 0.1141, 0.3893], ["Si", 0.1714, 0.0029, 0.664], ["Si", 0.309, 0.8712, 0.5197], ["Si", 0.7749, 0.8281, 0.5831], ["O", 0.1147, 0.0049, 0.7831], ["O", 0.764, 0.6976, 0.8937], ["O", 0.7268, 0.9001, 0.6229], ["In", 0.8897, 0.242, 0.3256], ["Si", 0.1532, 0.3269, 0.5938], ["O", 0.3374, 0.7545, 0.536], ["O", 0.6599, 0.0813, 0.3094], ["O", 0.7949, 0.0261, 0.3677], ["O", 0.4057, 0.5496, 0.5072], ["O", 0.6463, 0.2267, 0.8056], ["O", 0.0544, 0.4337, 0.3619], ["O", 0.2463, 0.0966, 0.4873], ["O", 0.0547, 0.8253, 0.4397], ["In", 0.8066, 0.5484, 0.6176], ["In", 0.9613, 0.8174, 0.3722], ["In", 0.5969, 0.6576, 0.8565], ["In", 0.7932, 0.0537, 0.5065], ["In", 0.4123, 0.6438, 0.572], ["O", 0.8008, 0.3873, 0.4726], ["O", 0.8632, 0.5307, 0.9045], ["O", 0.5809, 0.6086, 0.4072], ["O", 0.8944, 0.6365, 0.5015], ["O", 0.8069, 0.1967, 0.5506], ["In", 0.2484, 0.0019, 0.4163], ["O", 0.5991, 0.4635, 0.6571], ["O", 0.3435, 0.9344, 0.2834], ["O", 0.4894, 0.776, 0.4571], ["O", 0.3539, 0.8989, 0.4594], ["Si", 0.9987, 0.9892, 0.7465], ["O", 0.045, 0.7369, 0.7506], ["Si", 0.5038, 0.9167, 0.4407], ["In", 0.0784, 0.4959, 0.6517], ["In", 0.917, 0.5418, 0.7792], ["O", 0.2293, 0.1334, 0.2974], ["O", 0.641, 0.7545, 0.5472], ["Si", 0.361, 0.4606, 0.7812], ["Si", 0.2336, 0.635, 0.7633], ["O", 0.7984, 0.2925, 0.3829], ["In", 0.9709, 0.3862, 0.4357], ["O", 0.5262, 0.4879, 0.3196], ["O", 0.0035, 0.1328, 0.7379], ["O", 0.5324, 0.1788, 0.6255], ["O", 0.6282, 0.3919, 0.3948], ["O", 0.2001, 0.489, 0.5905], ["Si", 0.8575, 0.2545, 0.6034], ["O", 0.0286, 0.9552, 0.6911], ["In", 0.6198, 0.7011, 0.4754], ["Si", 0.3968, 0.1563, 0.5197], ["In", 0.6314, 0.2238, 0.4308], ["O", 0.4746, 0.6994, 0.6398], ["In", 0.4269, 0.2767, 0.6279], ["O", 0.1356, 0.175, 0.2145], ["O", 0.1669, 0.8845, 0.3534], ["O", 0.8997, 0.4141, 0.6109], ["O", 0.6549, 0.0259, 0.85], ["In", 0.7582, 0.4283, 0.3369], ["O", 0.2119, 0.3308, 0.7826], ["O", 0.9192, 0.8742, 0.2166], ["O", 0.0109, 0.0121, 0.4009], ["O", 0.8742, 0.6297, 0.3402], ["O", 0.3558, 0.9707, 0.8492], ["Si", 0.7303, 0.1871, 0.8453], ["O", 0.0807, 0.7971, 0.2639], ["O", 0.5797, 0.3022, 0.2913], ["O", 0.7958, 0.5802, 0.819], ["O", 0.8389, 0.3637, 0.7404], ["O", 0.529, 0.9503, 0.6515], ["In", 0.2422, 0.3213, 0.2719], ["O", 0.6244, 0.0471, 0.4671], ["O", 0.092, 0.5269, 0.7893], ["In", 0.0062, 0.3054, 0.7714], ["O", 0.1867, 0.6781, 0.3168], ["O", 0.3476, 0.5928, 0.7668], ["O", 0.8845, 0.8658, 0.3127], ["In", 0.2793, 0.3419, 0.4879], ["O", 0.2861, 0.1506, 0.6856], ["Si", 0.8827, 0.0255, 0.4154], ["O", 0.2599, 0.3221, 0.6314], ["O", 0.6643, 0.6401, 0.7316], ["O", 0.9186, 0.1626, 0.4466], ["O", 0.7565, 0.171, 0.6466], ["Si", 0.6743, 0.2786, 0.7504], ["O", 0.0248, 0.762, 0.8633], ["O", 0.6452, 0.5144, 0.4753], ["Si", 0.8666, 0.653, 0.8698], ["Si", 0.0434, 0.7137, 0.4784], ["O", 0.6289, 0.392, 0.7437], ["In", 0.0197, 0.0271, 0.2721], ["Si", 0.6414, 0.9543, 0.3424], ["O", 0.6365, 0.8533, 0.711], ["Si", 0.5811, 0.4841, 0.715], ["In", 0.8692, 0.7076, 0.2682], ["In", 0.4787, 0.8729, 0.8291], ["O", 0.8318, 0.7369, 0.6037], ["O", 0.8866, 0.2559, 0.8297], ["Si", 0.5972, 0.113, 0.6585], ["O", 0.8483, 0.8742, 0.7621], ["O", 0.9973, 0.634, 0.6608], ["In", 0.1976, 0.2708, 0.7059], ["In", 0.0963, 0.0348, 0.544], ["O", 0.0919, 0.6123, 0.4574], ["Si", 0.5534, 0.428, 0.2707], ["O", 0.8606, 0.379, 0.2825], ["Si", 0.5538, 0.4573, 0.4235], ["O", 0.395, 0.3565, 0.4303], ["O", 0.1653, 0.0129, 0.6068], ["O", 0.0008, 0.256, 0.6162], ["Si", 0.1968, 0.555, 0.3413], ["O", 0.0285, 0.2064, 0.2955], ["O", 0.7086, 0.4463, 0.5574], ["O", 0.5934, 0.1492, 0.7157], ["O", 0.1464, 0.8135, 0.5212], ["In", 0.4775, 0.6239, 0.344], ["O", 0.7158, 0.2471, 0.8974], ["O", 0.2963, 0.7808, 0.7906], ["Si", 0.5899, 0.8492, 0.6555], ["Si", 0.7592, 0.4842, 0.5031], ["O", 0.2124, 0.8891, 0.6783], ["O", 0.2039, 0.6664, 0.7065], ["O", 0.7006, 0.5327, 0.2471], ["H", 0.0752, 0.1908, 0.1948], ["H", 0.7942, 0.338, 0.2571], ["H", 0.9919, 0.8801, 0.197], ["H", 0.2752, 0.1141, 0.2719], ["H", 0.4686, 0.7515, 0.9153], ["H", 0.76, 0.3452, 0.8986], ["H", 0.9527, 0.5483, 0.9123], ["H", 0.4058, 0.0679, 0.8514]]}, "structure_after_r2scan": {"lattice_angstrom": [[11.424, 0.0, 0.0], [-5.712, 9.894, 0.0], [0.0, 0.0, 27.624]], "sites_fractional": [["W", 0.0995, 0.6961, 0.0613], ["Se", 0.7642, 0.3618, 0.0018], ["Se", 0.7649, 0.3622, 0.1222], ["W", 0.2657, 0.0285, 0.0608], ["Se", 0.9321, 0.6963, 0.0013], ["Se", 0.9322, 0.6957, 0.1215], ["W", 0.0995, 0.1961, 0.0608], ["Se", 0.7653, 0.8627, 0.0], ["Se", 0.7641, 0.862, 0.1212], ["W", 0.2647, 0.5282, 0.0608], ["Se", 0.9318, 0.196, 0.0006], ["Se", 0.9319, 0.1951, 0.1213], ["W", 0.4321, 0.8632, 0.0612], ["Se", 0.0976, 0.5287, 0.0007], ["Se", 0.0993, 0.529, 0.1217], ["W", 0.4324, 0.3627, 0.0611], ["Se", 0.0987, 0.0289, 0.0003], ["Se", 0.0995, 0.0289, 0.1206], ["W", 0.5994, 0.6955, 0.0607], ["Se", 0.2658, 0.3621, 0.0003], ["Se", 0.2662, 0.3631, 0.1213], ["W", 0.7645, 0.0284, 0.0608], ["Se", 0.4319, 0.6961, 0.0011], ["Se", 0.432, 0.6951, 0.1212], ["W", 0.5983, 0.1949, 0.0616], ["Se", 0.2654, 0.8619, 0.0004], ["Se", 0.2657, 0.8628, 0.1218], ["W", 0.7647, 0.5289, 0.0615], ["Se", 0.4328, 0.1957, 0.0006], ["Se", 0.4313, 0.1955, 0.1218], ["W", 0.9314, 0.8627, 0.0608], ["Se", 0.5991, 0.5285, 0.0003], ["Se", 0.5982, 0.5292, 0.1219], ["W", 0.9317, 0.3625, 0.0614], ["Se", 0.5984, 0.0294, 0.0004], ["Se", 0.5986, 0.0284, 0.1219], ["O", 0.3975, 0.0129, 0.5436], ["O", 0.6257, 0.7746, 0.7987], ["In", 0.189, 0.8724, 0.8118], ["O", 0.5343, 0.9212, 0.3823], ["O", 0.122, 0.3857, 0.7035], ["O", 0.1531, 0.2372, 0.5433], ["O", 0.487, 0.7263, 0.8799], ["O", 0.4387, 0.4266, 0.7273], ["Si", 0.2022, 0.8169, 0.3028], ["O", 0.2794, 0.5022, 0.3021], ["O", 0.7891, 0.8968, 0.4532], ["In", 0.4879, 0.0888, 0.3158], ["In", 0.2945, 0.6082, 0.4617], ["O", 0.607, 0.8007, 0.3183], ["O", 0.535, 0.2261, 0.4848], ["Si", 0.7079, 0.7842, 0.75], ["O", 0.3973, 0.2544, 0.5545], ["Si", 0.1231, 0.7343, 0.6974], ["O", 0.9032, 0.9514, 0.5474], ["O", 0.1627, 0.4034, 0.4634], ["O", 0.4778, 0.4838, 0.8236], ["O", 0.3196, 0.6118, 0.3844], ["O", 0.4327, 0.367, 0.2345], ["O", 0.4542, 0.105, 0.3889], ["Si", 0.1864, 0.9975, 0.6632], ["Si", 0.322, 0.8651, 0.5197], ["Si", 0.7884, 0.8238, 0.5818], ["O", 0.1352, 0.0, 0.7811], ["O", 0.7879, 0.7005, 0.8932], ["O", 0.7412, 0.8972, 0.6214], ["In", 0.8988, 0.2324, 0.3256], ["Si", 0.1673, 0.3217, 0.5931], ["O", 0.3509, 0.7488, 0.5363], ["O", 0.6686, 0.0693, 0.3091], ["O", 0.803, 0.0168, 0.3685], ["O", 0.4184, 0.5429, 0.5074], ["O", 0.6706, 0.2371, 0.8054], ["O", 0.0625, 0.4273, 0.3623], ["O", 0.2606, 0.0909, 0.4875], ["O", 0.0714, 0.8207, 0.4399], ["In", 0.8195, 0.5429, 0.6165], ["In", 0.975, 0.816, 0.3733], ["In", 0.6185, 0.6551, 0.8568], ["In", 0.8003, 0.0449, 0.5064], ["In", 0.4269, 0.6385, 0.5722], ["O", 0.8127, 0.3823, 0.4712], ["O", 0.882, 0.5258, 0.9043], ["O", 0.5892, 0.6007, 0.4052], ["O", 0.9065, 0.6317, 0.5008], ["O", 0.8155, 0.1888, 0.5503], ["In", 0.2624, 0.9979, 0.4168], ["O", 0.6136, 0.4614, 0.6548], ["O", 0.353, 0.9189, 0.283], ["O", 0.5, 0.768, 0.4571], ["O", 0.3646, 0.891, 0.4593], ["Si", 0.0166, 0.9848, 0.7459], ["O", 0.0603, 0.7299, 0.7502], ["Si", 0.5139, 0.9083, 0.44], ["In", 0.0904, 0.4894, 0.6513], ["In", 0.9383, 0.5376, 0.7834], ["O", 0.2438, 0.1248, 0.2896], ["O", 0.6543, 0.7509, 0.546], ["Si", 0.3808, 0.4608, 0.7794], ["Si", 0.254, 0.635, 0.7614], ["O", 0.8084, 0.286, 0.3813], ["In", 0.9816, 0.3779, 0.435], ["O", 0.4882, 0.4451, 0.3227], ["O", 0.022, 0.129, 0.7383], ["O", 0.549, 0.1754, 0.6266], ["O", 0.6408, 0.3873, 0.392], ["O", 0.2143, 0.4837, 0.5899], ["Si", 0.871, 0.2486, 0.6026], ["O", 0.0434, 0.9515, 0.6899], ["In", 0.6311, 0.6933, 0.4741], ["Si", 0.4118, 0.151, 0.5192], ["In", 0.6431, 0.2185, 0.4286], ["O", 0.4914, 0.6957, 0.6397], ["In", 0.442, 0.2718, 0.6273], ["O", 0.1317, 0.1856, 0.2151], ["O", 0.1804, 0.8869, 0.3528], ["O", 0.9139, 0.4087, 0.6093], ["O", 0.6814, 0.0282, 0.8415], ["In", 0.7706, 0.4264, 0.3329], ["O", 0.2312, 0.3311, 0.7813], ["O", 0.911, 0.8663, 0.219], ["O", 0.0243, 0.0088, 0.4034], ["O", 0.8872, 0.6278, 0.3424], ["O", 0.3741, 0.9604, 0.8501], ["Si", 0.751, 0.1894, 0.8435], ["O", 0.0871, 0.7936, 0.2644], ["O", 0.5809, 0.2864, 0.2922], ["O", 0.8082, 0.5712, 0.82], ["O", 0.86, 0.3673, 0.7387], ["O", 0.5455, 0.947, 0.6522], ["In", 0.2545, 0.3197, 0.273], ["O", 0.6348, 0.0395, 0.466], ["O", 0.1151, 0.5259, 0.7884], ["In", 0.0257, 0.3043, 0.7706], ["O", 0.1865, 0.6716, 0.319], ["O", 0.3675, 0.592, 0.7633], ["O", 0.9009, 0.869, 0.3146], ["In", 0.2932, 0.3365, 0.4874], ["O", 0.3018, 0.1453, 0.6846], ["Si", 0.8934, 0.0196, 0.4157], ["O", 0.2742, 0.3165, 0.6306], ["O", 0.6828, 0.6384, 0.7294], ["O", 0.9262, 0.1562, 0.4467], ["O", 0.7733, 0.1673, 0.6468], ["Si", 0.696, 0.2811, 0.7495], ["O", 0.0428, 0.7507, 0.8598], ["O", 0.6583, 0.509, 0.4729], ["Si", 0.8843, 0.6475, 0.8702], ["Si", 0.0567, 0.708, 0.4787], ["O", 0.6455, 0.3896, 0.7407], ["In", 0.0314, 0.0249, 0.27], ["Si", 0.6513, 0.9432, 0.3421], ["O", 0.657, 0.8519, 0.7104], ["Si", 0.5985, 0.4827, 0.713], ["In", 0.8776, 0.7088, 0.2703], ["In", 0.5, 0.8706, 0.8285], ["O", 0.8448, 0.7316, 0.602], ["O", 0.9094, 0.2684, 0.8291], ["Si", 0.6146, 0.1097, 0.6595], ["O", 0.867, 0.8698, 0.7618], ["O", 0.0106, 0.6298, 0.6591], ["In", 0.2151, 0.2665, 0.7055], ["In", 0.1092, 0.0289, 0.5433], ["O", 0.104, 0.6049, 0.4586], ["Si", 0.5482, 0.4085, 0.2747], ["O", 0.8707, 0.3678, 0.281], ["Si", 0.5648, 0.4502, 0.4211], ["O", 0.4071, 0.3474, 0.4302], ["O", 0.1812, 0.0086, 0.6059], ["O", 0.0142, 0.2497, 0.6147], ["Si", 0.2025, 0.5504, 0.3413], ["O", 0.0458, 0.1985, 0.3032], ["O", 0.7205, 0.4424, 0.5561], ["O", 0.6146, 0.1474, 0.7166], ["O", 0.1593, 0.807, 0.5219], ["In", 0.4799, 0.6118, 0.343], ["O", 0.7306, 0.2354, 0.8973], ["O", 0.3182, 0.7821, 0.7875], ["Si", 0.6066, 0.8458, 0.6554], ["Si", 0.7713, 0.479, 0.5017], ["O", 0.2256, 0.8826, 0.6773], ["O", 0.2174, 0.6603, 0.7046], ["O", 0.7048, 0.5242, 0.263], ["H", 0.0681, 0.2059, 0.1995], ["H", 0.8088, 0.3277, 0.2542], ["H", 0.9654, 0.868, 0.1919], ["H", 0.2879, 0.1155, 0.2611], ["H", 0.4636, 0.7289, 0.9134], ["H", 0.7741, 0.3327, 0.9017], ["H", 0.9683, 0.5491, 0.9182], ["H", 0.4167, 0.0512, 0.8627]]}, "definitions": "The barrier for holes is the channel's valence edge less the insulator's, and that for electrons is the insulator's conduction edge less the channel's. By our own rule, the glass's valence edge passes over one filled level for every 20 anions, which in oxides usually puts it 0.2 to 0.7 eV under the highest, and with nitrogen can put it further. Its conduction edge passes over up to as many empty levels that are spread over fewer than ten atoms.", "run_times": ["r²SCAN and HSE06 on the channel in our DFT code, 2 runs (3 to 12 atoms): 24 to 45 s each on 16 vCPUs (AMD EPYC, Intel Xeon).", "melt, quench and vibrations of the glass with PET-MAD, 6 runs (121 atoms): 1,505 to 3,036 s each on 4 vCPUs (AMD EPYC, Intel Xeon).", "r²SCAN relaxation of the glass in our DFT code, 6 runs (121 atoms): 483 to 802 s each on 16 vCPUs (AMD EPYC, Intel Xeon).", "levels of the glass in our DFT code, once with HSE06 and twice with dielectric-dependent PBE0, 6 runs (121 atoms): 249 to 633 s each on 16 vCPUs (AMD EPYC, Intel Xeon).", "melt and quench of the film with PET-MAD, 16 runs (155 atoms): 1,065 to 4,003 s each on 4 vCPUs (AMD EPYC, Intel Xeon).", "relaxation of the sheet on the film with PET-MAD and D3, 16 runs (191 atoms): 547 to 1,160 s each on 4 vCPUs (AMD EPYC).", "r²SCAN+rVV10 relaxation of the stack in our DFT code, 16 runs (191 atoms): 89 to 227 s each on 16 vCPUs (AMD EPYC)."]}